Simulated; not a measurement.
{"formula": "GaAlO3", "space_group": "C2/m", "property": "point defect", "of": {"defect": "F on O's site", "site": ["O", "4i", 0.1651, 0, 0.6174]}, "method": {"name": "HSE06 supercell at one k-point, with the atoms relaxed from where r²SCAN left them after a search in PBEsol, and corrected for its size, with r²SCAN's changes of energy in a larger supercell of 190 atoms", "program": "VASP 6.6.1, with our DFT code for the band gap and the permittivities, and pydefect 0.10.1 for the correction", "known_error": "Twenty donors' levels were 0.13 eV from measured ones on average, but the eight deeper than 0.1 eV were 0.3 off and the worst 1.2; those tests had no larger supercell and no relaxation in the hybrid."}, "notes": ["Only the nearest neighbours are listed, so longer bonds may be left out. An element's sites are numbered in the order in which the structure lists them.", "The remaining notes are on the crystal's structure and ground state.", "The gap in r²SCAN is typically 20 to 30% too narrow, by our tests."], "caution": "Some of these results are doubtful; see the notes after them.", "values": {"host_band_gap_eV": 5.19, "stable_charges": null, "transition_levels": [{"charges": "+1/0", "above_valence_band_eV": null, "below_conduction_band_eV": null}, {"charges": "0/-1", "above_valence_band_eV": null, "below_conduction_band_eV": null}]}, "structure": {"cell": {"a": 12.003, "b": 2.954, "c": 5.724, "beta": 104.26}, "sites": [["Ga", "4i", 0.0915, 0, 0.2969], ["Al", "4i", 0.3399, 0, 0.1816], ["O", "4i", 0.1651, 0, 0.6174], ["O", "4i", 0.1751, 0, 0.0611], ["O", "4i", 0.4988, 0, 0.2409]], "relaxed_in": "r²SCAN", "starting_structure": "an ordered model of a disordered alloy, made by putting other elements into a structure from the Materials Project or the Crystallography Open Database and relaxing it with the learned potential PET-OMat"}, "ground_state": {"method": "r²SCAN", "program": "our DFT code", "energy_above_hull_meV_per_atom": 2, "magnetic_order": "none"}, "notes_on_the_results": {"notes": ["Charges from +1 to −1 were calculated, in a supercell of 100 atoms whose images lie 10.3 Å apart. There, at one mean-value k-point, away from Γ, VASP relaxed 35 defect structures with PBEsol, and then, with r²SCAN, the best at each charge that the defect held. A relaxation stops, often at its first step in the second functional, once it is predicted to gain under 4 meV more in the first or 8 meV in the second, and that gain is counted. One that runs out of steps may have up to 50 meV left. The size correction (after Kumagai and Oba) uses a static permittivity of 8.4 to 11.1 by axis. Each of three sites of O had its own search through the charges. The numbers here are for the site O1, on which the defect costs least in r²SCAN, to within 0.05 eV, at a charge of 0.", "VASP then relaxed the perfect cell and three of the defect's structures in HSE06, on the same lattice. The perfect cell's atoms moved by up to 0.01 Å, which gained 0.04 eV, and the defect's structures were given the same moves beforehand. The valence-band top is the perfect cell's highest level, moved by r²SCAN's step from its k-point to the true top. The gap of 5.19 eV is HSE06's by our DFT code on r²SCAN's structure, plus the 0.05 eV by which relaxing widened it at the cell's k-point.", "With r²SCAN, VASP also relaxed the states that are stable or nearly so in a larger supercell, of 190 atoms whose images lie 13.1 Å apart, and corrected them likewise. That changed their energies by −0.01 eV at +1 and +0.01 eV at 0. HSE06 wasn't run in that cell, and its energies at those charges are given the same changes.", "As the Fermi level rises through the gap, the defect's charge seems to go from +1 to 0, then −1. (+1/0) isn't settled: at a charge of 0, the study in r²SCAN, with self-interaction taken out, traps its electron, and the hybrid binds it less than that study does, and by under 0.6 eV if at all, starting from a structure from that study. Whatever that state's energy, the charges +1 and −1 cross 5.16 eV above the valence-band top and 0.03 eV below the conduction-band bottom, so the donor level is at least that deep. (0/−1) isn't settled: at a charge of 0, the study in r²SCAN, with self-interaction taken out, traps its electron, and the hybrid binds it less than that study does, and by under 0.6 eV if at all, starting from a structure from that study. The charge of −1 may not be stable at all, since the state at a charge of 0 may lie lower.", "Counting from the valence-band top, the study from r²SCAN's energies, in HSE06's gap of 5.14 eV on r²SCAN's structure, has (+1/0) at 4.40 eV. That study's energy at a charge of 0 isn't plain r²SCAN's, whose self-interaction tends to spread a carrier. The trapped electron's energy is taken from its orbital, as calculated in the same structure without that carrier. Not all of that study's levels are settled.", "At a charge of +1, it has 1 Ga at 1.98 Å and 2 Al at 2.08 Å, where O had 1 Ga at 1.82 Å and 2 Al at 1.88 Å. At a charge of −1, it has 2 Al at 1.81 to 1.96 Å, where O had 1 Ga at 1.82 Å and 2 Al at 1.88 Å (of which 1 Ga is now 2.27 Å away), and lies 0.3 Å off the site.", "The defect's own relaxation in HSE06 gained 0.01 eV at +1 and 0.07 eV at −1. With self-interaction taken out, the study in r²SCAN traps an electron 0.73 eV from the conduction-band bottom, at a charge of 0. Methods can differ by half an eV or more on such a carrier, even on one structure.", "At a charge of −1 the extra electrons spread widely from each of the search's usual starting structures that settled in PBEsol, whose conduction band lies too low. So four distorted starting structures were relaxed again at a k-point where that band lies 0.81 eV higher. The lowest structure that kept those electrons localised was relaxed in r²SCAN at the usual k-point, and kept them there too.", "The levels on the other sites are only for information, and are from r²SCAN's energies in the first supercell, counted from HSE06's valence-band top. On O2 it costs 0.31 eV more in mid-gap, and has (+1/0) at 4.59 eV. On O3 it costs 0.38 eV more in mid-gap, and has (+1/−1) unsettled at 4.36 eV. So a lower state on another site may have been missed.", "These further numbers aren't settled. A state at a charge of 0 isn't counted, since a carrier is bound less than in r²SCAN with its self-interaction taken out. If it is counted, then by HSE06's own states, at +1, 0 and −1, the metastable (+1/0) lies 0.01 eV below the conduction-band bottom.", "No starting structure put a second electron into the first one's distortion, so a state with two may lie lower than any here, which would deepen its level or add one.", "HSE06 often makes so wide a gap too narrow, by a few tenths of an eV or, in the widest, by over 2 eV, so levels may lie further from one edge or both than is given, and one just inside the true gap may be missed."]}, "run_times": {"this_property": ["Our DFT code, r²SCAN single point (10 atoms, 96 k-points): 6 s on 4 vCPUs (AMD EPYC).", "Our DFT code, HSE06 single point with band energies (10 atoms, 80 k-points, bands at 3 k-points): 32 s on 16 vCPUs (AMD EPYC).", "Our DFT code, r²SCAN single point with band energies (10 atoms, 200 k-points, bands at 4 k-points): 9 s on 4 vCPUs (AMD EPYC).", "Our DFT code, r²SCAN DFPT Γ-point phonons, permittivity and Born charges with their ground state (10 atoms, 96 k-points, further k-points of its own for the field's response): 14 s on 16 vCPUs (AMD EPYC).", "pydefect, finite-size charge corrections, 47 runs: 2 to 4 s each on 4 vCPUs, summing to 2.0 min.", "Its runs, timed or not, include those on the perfect crystal, and the semilocal search for the defect's structures."]}}